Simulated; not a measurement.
{"formula": "Nb5MnRu6", "space_group": "Immm", "property": "electric field gradients and quadrupole couplings", "method": {"name": "r²SCAN", "program": "dft", "known_error": "In our tests on 74 crystals, none a known magnet or with a U, 83 quadrupole couplings lay typically 10% from the measured ones, but small ones can be far off, and in four salts with nearly degenerate d orbitals Fe's Mössbauer splittings were mostly 1.6 to 3 times too large."}, "notes": ["The gradients are for atoms at rest. Vzz is the tensor's principal value of largest size. A coupling is the size of eQVzz/h, for the isotope's tabulated quadrupole moment Q (Stone, IAEA, INDC(NDS)-0833, 2021). A site's number counts its element's sites in the structure's order.", "The gradients are those of the magnetic state, whose order, uneven filling of the orbitals or slight distortion can give a site a gradient or an asymmetry that the structure's symmetry forbids. Where it makes a site's atoms differ, the largest is given. An NQR line leaves out the hyperfine field of that order, which would split it.", "The remaining notes are on the crystal's structure and ground state.", "r²SCAN can give a metal moments that are too large, or that the real one lacks, and can choose the wrong order."], "caution": "Some of these results are doubtful; see the notes after them.", "values": {"sites": {"Nb1": {"Vzz_1e21_V_per_m2": 5.57, "asymmetry": 0.86, "Vzz_axis": "along b", "isotope": "93Nb", "quadrupole_coupling_size_MHz": 43.1, "highest_NQR_line_MHz": 6.72}, "Nb2": {"Vzz_1e21_V_per_m2": -2.12, "asymmetry": 0.46, "Vzz_axis": "along b", "isotope": "93Nb", "quadrupole_coupling_size_MHz": 16.4, "highest_NQR_line_MHz": 2.69}, "Nb3": {"Vzz_1e21_V_per_m2": 0.67, "asymmetry": 0.23, "Vzz_axis": "along a", "isotope": "93Nb", "quadrupole_coupling_size_MHz": 5.21, "highest_NQR_line_MHz": 0.865}, "Mn": {"Vzz_1e21_V_per_m2": 0.46, "asymmetry": 0.09, "isotope": "55Mn", "quadrupole_coupling_size_MHz": 3.65, "highest_NQR_line_MHz": 1.09}, "Ru1": {"Vzz_1e21_V_per_m2": 2.82, "asymmetry": 0.95, "isotope": "101Ru", "quadrupole_coupling_size_MHz": 31.4, "highest_NQR_line_MHz": 8.36}, "Ru2": {"Vzz_1e21_V_per_m2": 3.3, "asymmetry": 0.39, "isotope": "101Ru", "quadrupole_coupling_size_MHz": 36.7, "highest_NQR_line_MHz": 10.7}}}, "structure": {"cell": {"a": 4.396, "b": 6.427, "c": 13.136}, "sites": [["Nb", "2a", 0, 0, 0], ["Nb", "4i", 0, 0, 0.3357], ["Nb", "4j", 0.5, 0, 0.1577], ["Mn", "2d", 0.5, 0, 0.5], ["Ru", "4h", 0, 0.2407, 0.5], ["Ru", "8l", 0, 0.2557, 0.17]], "relaxed_in": "r²SCAN", "starting_structure": "a calculated one from the Alexandria database"}, "ground_state": {"method": "r²SCAN", "program": "dft", "energy_above_hull_meV_per_atom": 20, "magnetic_order": "antiferromagnetic"}, "notes_on_the_results": {"notes": ["At Nb3, a coarser mesh of k-points changes the gradient by 7%.", "By Löwdin's projections, Nb1's d orbitals hold 4.20 electrons, and dxy + dx²−y² − (dxz + dyz)/2 − dz² is +0.27, with z along the axis of Vzz; Nb2's d orbitals hold 4.14 electrons, and dxy + dx²−y² − (dxz + dyz)/2 − dz² is −0.07, with z along the axis of Vzz; Nb3's d orbitals hold 4.12 electrons, and dxy + dx²−y² − (dxz + dyz)/2 − dz² is +0.02, with z along the axis of Vzz. These counts move charge from anions to cations, so they compare only between sites with like neighbours, and to about 0.03 electron. A positive imbalance makes Vzz more positive, but uneven p orbitals, which aren't counted, often outweigh it.", "At Mn, Ru1 and Ru2, a coarser mesh of k-points may change the gradient by up to a quarter, or by 0.04 × 10²¹ V/m² where it is small.", "Where the asymmetry is near 1, Vzz's sign and axis say little."]}, "run_times": {"this_property": ["r²SCAN single point with electric field gradients, 2 runs (24 atoms, spin-polarised): 47 s (252 k-points) and 1.7 min (512 k-points) on 16 vCPUs (AMD EPYC).", "r²SCAN single point (24 atoms, 240 k-points, spin-polarised): 70 s on 16 vCPUs (AMD EPYC).", "Together these used 58 vCPU-minutes."]}}